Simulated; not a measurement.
{"formula": "LuH2", "space_group": "Fm-3m", "property": "sound speeds, the Debye temperature, and rough estimates of the thermal conductivity", "method": {"name": "Christoffel's equation for sound, starting from the crystal as relaxed in RPBE", "program": "dft", "run_in": "RPBE", "by_quantity": ["Debye temperature, longitudinal speed of sound, transverse speed of sound: RPBE, from the elastic constants"], "in_general": "The elastic constants, from strained cells in the ground state's own method, give the speeds and the Debye temperature. Cahill's model gives the conductivity of a glass, and Slack's formula a rough one for the crystal, with no scattering calculated and the anharmonicity guessed from Poisson's ratio. In our test on 51 measured crystals, with r²SCAN's elastic constants, Slack's was typically off by a factor of 2.6, either way. The ground state's own program gives the stresses. Our own scripts fit the elastic constants to them, and apply the published formulas."}, "structure": {"cell": {"a": 5.065}, "sites": [["Lu", "4a", 0, 0, 0], ["H", "8c", 0.25, 0.25, 0.25]], "relaxed_in": "RPBE", "starting_structure": "a measured one from the Crystallography Open Database"}, "values": {"longitudinal_sound_speed_of_a_polycrystal_in_km/s": 4.22, "shear_sound_speed_of_a_polycrystal_in_km/s": 2.51, "Debye_mean_of_the_sound_speeds_in_km/s": 2.76, "highest_sound_speed_in_any_direction_in_km/s": 4.49, "lowest_sound_speed_in_any_direction_in_km/s": 2.09, "acoustic_impedance_of_a_polycrystal_in_MRayl": 38.2, "Debye_temperature_from_the_elastic_constants_in_K": 372, "least_lattice_thermal_conductivity_at_300_K_by_Cahill's_model_in_W/(m_K)": 0.96, "lattice_thermal_conductivity_at_300_K_by_Slack's_formula_in_W/(m_K)": null}, "notes_on_the_results": {"notes": ["Sound, from the elastic constants by the DFT code's RPBE: in a polycrystal 4.22 km/s lengthwise and 2.51 in shear, from a bulk modulus of 85.1 GPa, a shear modulus of 57.1 GPa and a density of 9.05 g/cm³. Its acoustic impedance is 38.2 MRayl.", "The three waves' speeds in km/s are 3.90, 2.84 and 2.84 along a. Over all directions they range from 2.09 to 4.49.", "Debye temperature: 372 K, from a mean speed of 2.76 km/s, which is over the single crystal's directions and weights the slowest waves most.", "Cahill's model gives 0.96 W/(m K) at 300 K for the conductivity that its lattice would have as a glass, which is roughly the least that it could have.", "In RPBE it is a metal, whose electrons carry and scatter heat, so Slack's estimate is left out."]}, "run_times": {"this_calculation": ["RPBE relaxation in a fixed cell for the elastic constants, 2 runs (3 atoms, 21×21×21 k-mesh, 3 steps): 15 s each on 16 vCPUs (Intel Xeon)."]}}